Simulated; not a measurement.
{"formula": "Rb2PdCl6", "space_group": "Fm-3m", "property": "lattice thermal conductivity", "of": {"temperature_K": 600}, "method": {"name": "the phonons' Boltzmann equation with three-phonon, four-phonon and isotope scattering, and wave-like tunnelling between branches, on forces from r²SCAN+rVV10", "program": "The DFT code, phono3py 4.13 and FourPhonon 1.3, with our own scripts for the force constants", "known_error": "In our tests near 300 K, some in PBEsol, crystals that were too anharmonic for this method or had imaginary modes came out at 0.3 to 4 times the measured value."}, "notes": ["The crystal is taken as perfectly ordered, and any mixing of its elements on one kind of site, as in a solid solution, would usually lower the conductivity, and greatly if their masses differ widely.", "Wavevectors q are in the reciprocal axes of the conventional cell.", "The remaining notes are on the crystal's structure and ground state.", "In our tests on compounds of Rh, Ir, Pd, Pt or Au with oxygen or a halogen, the gap in r²SCAN+rVV10 was typically 30 to 50% narrower than HSE06's, which may itself be too wide."], "caution": "Some of these results are doubtful; see the notes after them.", "structure": {"cell": {"a": 9.789}, "sites": [["Rb", "8c", 0.25, 0.25, 0.25], ["Pd", "4a", 0, 0, 0], ["Cl", "24e", 0.238, 0, 0]], "relaxed_in": "r²SCAN+rVV10", "starting_structure": "a calculated one from the Materials Project"}, "values": {"conductivity_W_per_m_K": null}, "ground_state": {"method": "r²SCAN+rVV10", "program": "dft", "energy_above_hull_meV_per_atom": 0, "magnetic_order": "none"}, "notes_on_the_results": {"notes": ["The conductivity isn't settled, since at 600 K the calculated widths of its phonons are on average 13.5% of their frequencies, and we trust this perturbation theory only up to 8%. Without four-phonon scattering, whose calculated rates are unsure once they are so high, the mean width would be 7.2%. The fitted force constants give no imaginary phonon.", "The solution itself came to 0.49 W/(m K), as a mean over directions. That and the figures below may be far off, and count as no values. In our tests, crystals that were too anharmonic mostly came out at 0.4 to 0.9 times their measured conductivities, but CuI at 4 times. The force constants were fitted to the forces in 56 randomly displaced supercells, with Born charges found by perturbation theory with r²SCAN.", "The heat capacity is 1.56 MJ/(m³ K). In displacements as large as classical thermal motion's, the cubic forces are 29% of the harmonic ones. The strongest bonds set that figure, which says little of a loosely held atom. Over all the modes, most of which carry little heat, the phonons' widths are on average 13.5% of their frequencies, and would be 7.2% without four-phonon scattering. Four-phonon collisions make 36% of the scattering of those that carry the heat.", "Half of the heat is carried by phonons below 35 cm⁻¹, and nine tenths below 65, in a spectrum that reaches 352 and whose widest gap runs from 193 to 284. Half is carried by free paths of over 4.9 nm, in modes that hold 1.6% of the heat capacity. Half is carried by phonons that are faster than 1.7 km/s, and half by those that live longer than 2.7 ps. These medians follow whichever modes still carry the heat, so more scattering can raise them.", "By frequency, in steps of 10 cm⁻¹ from zero, the shares of the heat are 4, 17, 13, 23, 22, 9, 4, 2 and 1%, with 4% above 90. By branch, counted from the lowest at each wavevector, the first 6 carry 28, 28, 31, 2, 3 and 1%, and the other 21 together 7%.", "These are the 8 modes with the largest shares of the heat on this mesh of 1,331 wavevectors, each with its number of equivalent wavevectors, its frequency, speed and lifetime, and their joint share: branch 3 at q = (1/11, 1/11, 1/11), ×8, 18 cm⁻¹, 3.2 km/s, 8.1 ps, 4.7%; branch 3 at q = (3/11, 1/11, 1/11), ×24, 31 cm⁻¹, 2.9 km/s, 4.2 ps, 4.3%; branch 3 at q = (2/11, 0, 0), ×6, 18 cm⁻¹, 2.9 km/s, 10 ps, 3.4%; branch 3 at q = (2/11, 2/11, 0), ×12, 27 cm⁻¹, 3.0 km/s, 3.8 ps, 2.2%; branch 1 at q = (1/11, 1/11, 1/11), ×8, 9 cm⁻¹, 1.7 km/s, 14 ps, 2.2%; branch 2 at q = (1/11, 1/11, 1/11), ×8, 9 cm⁻¹, 1.7 km/s, 14 ps, 2.2%; branch 2 at q = (5/11, 3/11, 1/11), ×48, 34 cm⁻¹, 1.8 km/s, 3.0 ps, 2.0%; branch 3 at q = (3/11, 3/11, 1/11), ×24, 41 cm⁻¹, 2.7 km/s, 2.5 ps, 2.0%. The modes nearest Γ also stand for the longer waves that the mesh misses, so their shares, and those of the lowest frequencies, depend on the mesh. The four-phonon rates are sampled at random, so the lifetime and share of a mode that is scattered mostly that way can be far off.", "It would be 55% higher without four-phonon scattering, the same with one isotope of each element, and 1% lower by relaxation times, which treat every collision as resisting the flow. Tunnelling between modes gives 29% of it, or 0.14 W/(m K), which is left out of the shares of the heat above. Our own correction for the longest sound waves, which phono3py's mesh samples poorly, gives 6% of the conductivity. In grains of 100 nm, whose walls scatter every phonon, it is 0.46 W/(m K), or 94% as much. That includes 0.14 W/(m K) of tunnelling, which was calculated again with the walls' scattering added to the modes' widths. Of the heat in those grains, tunnelling aside, half is carried below 37 cm⁻¹ and nine tenths below 67, and the lowest three branches carry 86%. Tunnelling isn't calculated again for the mean values without four-phonon scattering and with one isotope of each element, but is held at 0.14 W/(m K).", "By the fitted force constants, the lowest optical mode at Γ is 62 cm⁻¹, with 100% of its kinetic energy on Cl; and the lowest mode of the waves that double the cell, at L, is 37 cm⁻¹, moving the atoms mostly across the wavevector, with 45% of its kinetic energy on Cl, 31% on Rb and 24% on Pd. Under 40 cm⁻¹ the fit can be off by tens of cm⁻¹, and can hide a weak instability. A mode can be low because its atoms are heavy, so these shares needn't show which atom is held most loosely.", "At 600 K its phonons are strongly damped. Heat then also shifts their frequencies, which is left out, and can change the value by a third or more.", "A separate calculation of its harmonic spectrum, by frozen waves, found no imaginary mode at its own wavevectors."]}, "run_times": {"this_property": ["Drawing of randomly displaced supercells: 1 s on 4 vCPUs (AMD EPYC).", "r²SCAN+rVV10 single point, 56 runs: from 8 s (36 atoms, 12 k-points) to 19 s (27 atoms, 32 k-points) on 16 vCPUs (AMD EPYC), summing to 12 min.", "r²SCAN+rVV10 single point, 4 runs (27 atoms, 9 k-points): 16 to 19 s each on 4 vCPUs (AMD EPYC), summing to 70 s.", "r²SCAN DFPT permittivity and Born charges with their ground state (9 atoms, 5×5×5 k-mesh, further k-points of its own for the field's response): 10 s on 16 vCPUs (AMD EPYC).", "phono3py and FourPhonon, phonon Boltzmann transport with three-phonon scattering and randomly sampled four-phonon processes, after a fit of force constants to given forces (9 atoms, 1,331 three-phonon q-points): 73 s on 16 vCPUs (AMD EPYC).", "Together these used 3.7 vCPU-hours."]}}